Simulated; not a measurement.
{"material": "amorphous W₇₈Al₂₂", "nominal_atomic_percent": {"Al": 22.0, "W": 78.0}, "how_its_cells_were_made": "The learned potential PET-MAD-S 1.6 cooled 6 melts of about 100 atoms (starting temperature 3300 to 3400 K) at 37 to 340 K/ps, with its pressure corrected to DFT's, to 45% of their starting temperature, and then to 300 K in a few ps. VASP, in r²SCAN at one k-point, without spin, then relaxed each glass's atoms and volume at 0 K. So fast a quench leaves more disorder than a real glass has, and the composition may really crystallise or unmix.", "cell": "Number 3 of 5. One cell's values scatter about the glass's.", "atoms_in_the_cell": {"Al": 22, "W": 78}, "structure": {"method": "A learned potential's quench, relaxed in r²SCAN by VASP.", "cubic_cell_side_angstrom": 11.693, "positions_angstrom": {"Al": [[2.16, 0.8, 11.33], [1.42, 8.47, 3.9], [4.65, 9.3, 8.4], [11.0, 4.27, 2.94], [1.01, 2.48, 3.72], [7.99, 3.49, 5.95], [7.92, 7.77, 11.67], [2.69, 0.91, 2.19], [10.35, 2.93, 7.64], [2.74, 8.87, 6.03], [10.97, 11.44, 10.23], [10.28, 0.16, 5.08], [3.96, 7.9, 4.02], [0.81, 11.16, 3.56], [7.12, 6.25, 2.01], [8.69, 5.46, 4.23], [5.22, 4.24, 10.38], [0.52, 5.89, 1.4], [3.29, 2.0, 7.63], [5.82, 3.94, 1.26], [0.81, 4.74, 10.69], [8.38, 3.74, 2.14]], "W": [[3.74, 8.62, 10.89], [9.96, 4.5, 9.55], [6.13, 6.57, 9.22], [7.24, 1.27, 1.63], [3.08, 5.96, 9.53], [0.8, 1.83, 6.41], [7.84, 5.31, 11.13], [7.06, 8.55, 7.42], [10.66, 9.37, 4.49], [6.53, 11.16, 8.0], [8.92, 7.63, 5.69], [11.58, 7.84, 6.51], [1.33, 3.86, 8.19], [11.33, 9.11, 9.03], [4.06, 11.5, 9.75], [5.64, 0.43, 5.67], [1.53, 0.08, 8.8], [2.16, 8.61, 8.53], [8.86, 7.29, 8.88], [7.37, 4.13, 8.58], [5.15, 1.41, 3.15], [5.33, 9.54, 5.71], [5.23, 6.56, 0.04], [0.26, 6.37, 8.61], [5.51, 8.59, 1.7], [7.41, 2.81, 11.06], [4.71, 5.91, 2.62], [3.1, 4.85, 0.53], [8.61, 10.29, 9.58], [4.44, 5.48, 5.17], [7.97, 10.28, 5.18], [10.28, 1.72, 2.63], [4.42, 4.47, 7.84], [10.74, 0.33, 7.76], [7.64, 10.25, 0.75], [5.34, 2.94, 5.87], [8.53, 8.42, 2.83], [10.31, 2.73, 5.09], [9.47, 10.9, 2.61], [9.73, 5.45, 6.95], [3.04, 1.19, 4.9], [8.25, 1.02, 6.78], [0.75, 10.52, 6.35], [2.23, 6.18, 6.73], [4.58, 7.21, 7.04], [3.47, 11.2, 6.98], [6.94, 5.77, 6.53], [3.63, 10.59, 3.84], [2.41, 9.97, 1.54], [1.34, 10.05, 10.87], [1.24, 2.88, 1.01], [10.95, 6.77, 3.99], [2.88, 2.98, 10.07], [10.13, 9.39, 11.65], [2.72, 7.39, 1.64], [2.02, 5.6, 3.6], [0.21, 4.72, 5.72], [6.6, 0.32, 10.73], [0.05, 0.2, 1.04], [6.54, 7.46, 4.43], [10.27, 3.38, 0.29], [4.5, 1.95, 0.27], [7.83, 1.31, 4.2], [5.67, 1.94, 8.88], [1.34, 7.42, 11.09], [3.53, 3.48, 2.98], [2.63, 3.69, 5.65], [6.4, 10.64, 3.19], [9.61, 9.85, 7.09], [6.38, 4.24, 3.87], [10.48, 6.66, 10.97], [9.29, 0.7, 0.11], [6.2, 9.34, 10.4], [9.62, 6.26, 1.67], [11.66, 2.22, 10.07], [4.82, 11.1, 0.93], [11.62, 8.8, 1.84], [8.8, 1.43, 9.34]]}}, "density": {"method": "The volume that VASP's r²SCAN gave after the learned potential's quench.", "known_error": "Against 31 measured amorphous metals it was 3% high on average, and its root-mean-square error in a change was 9%.", "g_per_cm3": 15.5}, "resistivity": {"method": "Calculated by the Kubo–Greenwood formula, in r²SCAN without spin, by our plane-wave PAW DFT code, at 500 eV on a shifted 3×3×3 mesh. The formula's delta function is broadened to a half-width of 0.1 eV at 1/e of its height. The conductivity is averaged over the axes. The structure is VASP's relaxed one, with no thermal motion, so the temperature enters only by the Fermi function. Spin–orbit coupling, localisation beyond the cell, and a real sample's impurities, voids and surfaces are left out.", "known_error": "It narrowly missed our bar on 93 measured amorphous metals with under 40% of Mn, Fe and Co. It was about 10% low on average, and the root-mean-square error of the logarithm was 26% (32% among films), against 53% for one constant. By a split made afterwards, the 71 that are based on transition metals give 21% against 28%, with 83% of clearly different pairs in the right order, where our bar is 85%. All ten that measure over 300 µΩ cm came out at 0.4 to 0.7 of that. Only one of the 93 held nitrogen, and none was a boride or phosphide of an early transition metal.", "cautions": ["Some of these results are doubtful; see the notes after them."], "at_300_k_microohm_cm": 169.0, "at_other_broadenings_microohm_cm": {"0.05 eV": 184.0, "0.2 eV": 158.0, "0.4 eV": 153.0}, "notes_on_the_results": {"cautions": ["In this cell, the program found no broadening at which the conductivity is level at 300 K.", "Among the checked alloys that were calculated at 100 to 200 µΩ cm, one constant did as well as this method (22%), so a small difference from another such alloy may not be real."]}}, "density_of_states": {"method": "Our sums over the same levels, in r²SCAN without spin, by our plane-wave PAW DFT code, each broadened by exp(−x²/s²) with s = 0.15 eV, and counting both spins.", "known_error": "It wasn't checked against measurements. A measured Sommerfeld coefficient is larger than the bare one, by the electrons' coupling to vibrations and spins.", "at_the_fermi_level_per_ev_and_atom": 0.56}, "run_times": ["r²SCAN ground state and Kubo–Greenwood sums in our DFT code (100 atoms): 215 s on 16 vCPUs (AMD EPYC)."]}